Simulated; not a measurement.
{"formula": "TmNi4Au", "space_group": "F-43m", "property": "orbital make-up of the electronic states", "method": {"name": "r²SCAN, with Löwdin's projections of the states", "program": "our DFT code", "known_error": "In our tests on 61 crystals, our DFT code and VASP agreed within 0.05 eV on a centre and 1 point on a share nine times in ten, but another choice of orbitals often changes a share by 10 to 60% of itself, and typically moves a centre by 0.1 eV, or by 0.3 for an early metal's d and 0.7 for a metal's p."}, "notes": ["Our DFT code projects the states on free atoms' orbitals, made orthogonal by Löwdin's method, and our own script averages over energy, so counts and shares are approximate.", "A shell's centre is the mean energy of the middle 80% of its filled states, over all its element's atoms, and its marks are the means around their 10% and 90% points. Its count includes its share of the bonds, so a formally empty shell has one too.", "Energies are from the Fermi level, and states are counted down to −12 eV, or −17 for Tm 5d. A shell may have gaps between its marks, so its centre is a mean and needn't be a level. Weight in a distant band can pull a mark far out, and the centre too.", "Densities of states are of both spins, and are converged to about 5%, except beside narrow peaks and in dips. Those at the Fermi level are averaged over about 0.1 eV, so beside a steep edge they take in its tail.", "The rest of the states lies in shells that aren't named, such as most elements' outer s, or in no orbital, as between the atoms. Most metals' empty p shells aren't projected on, so their neighbours' counts and shares take in part of that weight.", "The d shell of Tm is wide enough to take in part of the neighbours' states, so its weight in the filled states and at the Fermi level can be too high.", "These states are calculated without spin–orbit coupling, which would split Au 5d.", "The remaining notes are on the crystal's structure and ground state.", "Tm is calculated as trivalent, with its 4f electrons held in the core, so their moment and levels are left out. Its PAW file is pslibrary's, regenerated with an added f projector that was set by agreement with VASP.", "The ground state's values with spin–orbit coupling are our DFT code's without it, plus the changes that VASP finds in r²SCAN, since our DFT code can't add it with our PAW files that hold 4f electrons in the core."], "caution": "The crystal's structure or ground state is in some doubt; see the notes after the results.", "structure": {"cell": {"a": 6.867}, "sites": [["Tm", "4a", 0, 0, 0], ["Ni", "16e", 0.6242, 0.6242, 0.6242], ["Au", "4c", 0.25, 0.25, 0.25]], "relaxed_in": "r²SCAN", "starting_structure": "a calculated one from the Materials Project"}, "values": {"filled_shells": {"Tm 5d": {"electrons_per_atom": 2.5, "centre_eV": -2.82, "lower_mark_eV": -5.6, "upper_mark_eV": -0.5}, "Ni 3d": {"electrons_per_atom": 8.9, "centre_eV": -1.63, "lower_mark_eV": -3.3, "upper_mark_eV": -0.4}, "Au 5d": {"electrons_per_atom": 9.6, "centre_eV": -4.76, "lower_mark_eV": -5.5, "upper_mark_eV": -2.2}}, "states_at_the_fermi_level_per_eV_per_atom": 0.85, "mean_states_per_eV_per_atom_in_ranges_from_the_fermi_level": {"−1.5 to 0 eV": 2.15, "−0.3 to 0 eV": 1.3, "0 to 0.3 eV": 0.49, "0 to 1.5 eV": 0.47}, "shares_at_the_fermi_level_percent": {"Ni 3d": 79, "Tm 5d": 9, "Au 5d": 2, "the rest": 10}, "states_at_the_fermi_level_per_eV_per_atom_of_its_element": {"Tm 5d": 0.47, "Ni 3d": 1.0, "Au 5d": 0.089}}, "ground_state": {"method": "r²SCAN", "program": "our DFT code", "energy_above_hull_meV_per_atom": 7, "magnetic_order_without_4f_moments": "ferromagnetic"}, "notes_on_the_results": {"notes": ["Within 1.5 eV of the Fermi level the density of states, per eV and atom and averaged over about 0.1 eV, is highest (3.58) at −0.90 eV. It stays above half of that from −1.38 to −0.28 eV. Within 1.5 eV of the Fermi level it is lowest (0.41) at +0.40 eV.", "The remaining notes are on the crystal's structure and ground state.", "DFT often gives a metal weak moments, outside its 4f shells, that the real one lacks, so this one's may not be real."]}, "run_times": {"this_property": ["Our DFT code, r²SCAN single point with density of states (6 atoms, 9×9×9 k-mesh, 17×17×17 k-mesh for the density of states, spin-polarised): 71 s on 4 vCPUs (AMD EPYC)."]}}